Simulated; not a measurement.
{"formula": "K3AlSe3", "space_group": "P2_1/c", "property": "effective masses", "method": {"name": "r²SCAN+rVV10 without spin–orbit coupling or phonons, as the bare bands' conductivity masses, averaged over each edge's carriers at 300 K", "program": "The DFT code and BoltzTraP2 26.3.1", "known_error": "We have no test on bands as narrow as its holes', whose masses depend strongly on the functional, and whose real carriers often hop as small polarons, while in our tests the electrons' masses of 12 semiconductors were 8% off HSE06's."}, "notes": ["A carrier's mass is the harmonic mean over directions.", "The distance to the next band is the least at one k-point, among the states within 0.1 eV of the edge.", "Coordinates of k are in the reciprocal axes of the conventional cell.", "The remaining notes are on the crystal's structure and ground state.", "The gap in r²SCAN+rVV10 is typically 20 to 30% too narrow, by our tests."], "structure": {"cell": {"a": 7.998, "b": 12.788, "c": 10.427, "beta": 127.48}, "sites": [["K", "4e", 0.1192, 0.1265, 0.4771], ["K", "4e", 0.1528, 0.0868, 0.8909], ["K", "4e", 0.372, 0.6855, 0.5794], ["Al", "4e", 0.4351, 0.06, 0.3385], ["Se", "4e", 0.1432, 0.1749, 0.1862], ["Se", "4e", 0.3478, 0.6128, 0.8767], ["Se", "4e", 0.3727, 0.5515, 0.2646]], "relaxed_in": "r²SCAN+rVV10", "starting_structure": "a calculated one from the Materials Project"}, "values": {"electron_mass_mₑ": 0.3, "electron_masses_by_direction_mₑ": {"at 13° from a": 0.31, "across that direction": 0.29}, "electron_density_of_states_mass_mₑ": 0.29, "effective_density_of_conduction_states_at_300_K_per_cm3": 3.9e+18, "conduction_bottom_at": "Γ", "distance_to_the_next_conduction_band_eV": 0.68, "hole_mass_mₑ": 3.3, "hole_masses_by_direction_mₑ": {"at 17° from c": 2.2, "along b": 2.9, "at 17° from the normal to the bc plane": 9.9}, "hole_density_of_states_mass_mₑ": 5.1, "effective_density_of_valence_states_at_300_K_per_cm3": 2.9e+20, "valence_top_at": "near k = (0.53, 0, −0.33)", "distance_to_the_next_valence_band_eV": 0.0}, "ground_state": {"method": "r²SCAN+rVV10", "program": "dft", "energy_above_hull_meV_per_atom": 0, "magnetic_order": "none"}, "run_times": {"this_property": ["r²SCAN+rVV10 single point with band energies, 7 runs (28 atoms, 12 k-points): from 9 s (bands at 1 k-point) to 1.7 min (bands at 320 k-points) on 16 vCPUs (AMD EPYC), summing to 7.3 min.", "BoltzTraP2, band interpolation and Boltzmann transport (28 atoms, 12 bands, 603 irreducible k-points): 9 s on 4 vCPUs (AMD EPYC).", "Together these used 2.0 vCPU-hours."]}}